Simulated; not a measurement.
{"film": "amorphous Ga–Zn oxide (Ga:Zn = 5:1)", "defect": "an oxygen vacancy", "series": "Oxygen vacancies in amorphous Ga–Zn oxide (Ga:Zn = 5:1), from site to site", "method": "Plane-wave PAW DFT in our DFT code, at the one k-point (¼, ¼, ¼) and at the film's own fixed lattice. r²SCAN found the structures, with the middle of a smooth cutoff at 330 eV in the searches and then at 540 eV. HSE06, DD-PBE0 and HISS are single points at those structures, at 510 eV. DD-PBE0 has 1/ε∞ = 0.309 of exact exchange, by the film's calculated ε∞, and HISS is a double range-separated hybrid. An even number of electrons was relaxed without spin, and then tested for a lower magnetic state in r²SCAN, but in the hybrids only at saddles with a narrow gap. \"HSE06, relaxed\" is no single point, but has each structure converged again in HSE06. At each charge DFT relaxed starting structures about the site, and for a full shell that stayed there a learned potential proposed more. The lowest form at the site was taken, which needn't be the lowest in the cell. Where hops were searched, it then settled, step by step, into any lower minimum that it reaches with its electrons kept, either over less than 0.2 eV or, if that minimum is no hop away, by a way no higher than its lowest hop. Values are for the settled form unless they say otherwise. A vacancy lies at that O site of the perfect film which is left over when all O are matched to those by the least movement, so it can move while trapped electrons stay on some of the same metals. An ionised one often settles at another site, and its main level then includes that move. Annealing, which wasn't done, would let an ionised one find lower sites and the glass close up further about it, and so raise its levels. A formation energy has the Fermi level at the conduction edge, counts O from ½O₂ and H from ½H₂ at rest, and has Kumagai and Oba's correction for a charge's images. A level (q/q′) is the Fermi level at which those charges tie. Levels are counted from the same method's conduction edge in the perfect cell, with its atoms at rest, so a negative one is in the gap and a positive one in the band. That edge is at Γ, from a 2×2×2 mesh. Electrons that spread over more than a quarter of the atoms are the band's, and give no value. Atoms' shares and charges, lengths and harmonic wavenumbers are r²SCAN's. A free energy adds the ideal gas and three modes for each atom that comes or goes, and no other change in the film's vibrations or edges. To see whether the glass itself had relaxed, each full shell's form was undone, with any missing O put back in the best of up to 25 holes. A form one hop away wasn't, and may include such a gain. It's the end of one of the lowest few hops, and others may end lower. In, Ga and Zn count as bonded to O within 2.65, 2.35 and 2.5 Å, and to H within 2.45, 2.2 and 2.25. A bond to O is broken or made if it passes that by 0.15 Å on both sides. Coordinates are in Å from the O, the vacant site, the H or the middle of two H.", "film's_making": "The film is modelled by 8 cubic, periodic and stoichiometric cells of 174 atoms, with no surface and no hydrogen of their own. A learned potential cooled each from a melt, at 10 K/ps from 1,900 to 700 K, at no pressure. r²SCAN relaxed the cells to zero pressure, though a cube keeps a shear stress of about 1 GPa, and aged them: it put a vacancy (neutral, and +2) or a proton at each O, or a hydride beside each metal atom, relaxed, undid that and relaxed again, and kept any form that was over 0.04 eV lower with no O–O or metal–metal bond. A wider search can still find lower ones. A sputtered or ALD film isn't made so, and its structure may differ.", "known_errors": "At 34 sites r²SCAN's search was repeated with twice the effort and another seed. Of their 60 forms, 49 kept their energy within 0.05 eV. Seven came out lower, by up to 0.4 eV (about 30% of r²SCAN's gap), and four higher, by up to 0.75. Forms in five compositions were relaxed again in cells eight times as large, in r²SCAN at the lower cutoff and with no new search. Some bare vacancies then gave their electrons to the band, and fell by 0.4 to 1.5 eV (30% of r²SCAN's gap or more), so the small cell can hold forms that a film wouldn't. They were all three neutral ones whose filled level lay within 0.3 eV of the conduction edge, three of 13 from there to 0.7, and seven of nine at +1 within 0.6, but none of 13 deeper forms. With electrons kept at the defect, 39 levels moved by 0.05 eV (root mean square; 4% of that gap), and 81 formation energies by 0.06, but 20 others, in which more than five atoms move over 0.5 Å, by 0.18 (15%). At the same structures, 16 r²SCAN levels differed in VASP by 0.04 eV, and 40 formation energies by 0.07 (root mean squares; 3 and 5% of the gap). From each method's conduction edge, 29 levels lay on average 0.57 eV higher in r²SCAN than in the RPA with G₀W₀'s edge, and 0.40 higher in HSE06 (19 and 14% of G₀W₀'s gap). DD-PBE0's and HISS's differed from the RPA's by 2 and 5% of it (root mean squares), though their gaps are 17% wider. Where the ionised vacancy barely stays at its site, how far it settles depends on the search. ", "lab_check": "We found no measured thermodynamic level or formation energy of this defect in an amorphous film, so those and their trends with composition are unchecked. In crystalline ZnO, each method makes the vacancy deep, with no stable +1 charge, as is observed. Its filled level's depth there was 32% (1.0 eV) less than its absorption peak's energy in HSE06, which misses our bar of 0.8 eV, and 9 to 11% less in DD-PBE0 and HISS. With no bar set, 53 neutral vacancies' filled levels in amorphous InGaZnO₄ were compared with the mean optical depths of states in two sorts of transistor, which were put down to vacancies only by comparison with DFT. On average HSE06's were 17 and 31% too shallow, DD-PBE0's 36 and 13% too deep, and HISS's within 15%. HSE06's gap of amorphous InGaZnO₄ is 21% under measured ones, and DD-PBE0's and HISS's are 8 to 9% over.", "cell": {"atoms": "Ga60 Zn12 O102", "side_Å": 12.86, "film's_density_g/cm³": 5.2}, "site": "cell 7, site 171 (Ga2Zn), an O that was chosen at random, apart from its cell's others", "that_O_in_the_perfect_film": {"its_metals_(and_how_many_O_each_has)": "Ga at 1.86 Å (4 O), Ga at 1.88 Å (4 O), Zn at 1.93 Å (4 O)", "Bader_charge_e": -1.3, "electron's_potential_energy_over_the_mean_at_O_eV": -0.2, "atoms_within_3.5_Å_xyz": "O 0.00 0.00 0.00; Ga 0.11 -1.57 -0.98; Ga 1.45 1.15 -0.28; Zn -1.20 -0.23 1.49; O 1.32 1.14 -2.16; O 2.77 -0.05 0.24; O -1.69 -2.18 -0.70; O 0.06 -1.23 -2.80; O -0.51 2.27 2.08; Ga -0.34 0.75 -3.08; O 1.04 -3.03 -0.41; O -1.23 -2.09 2.18; O -2.20 0.19 -2.46; O 1.73 2.80 0.48; O -2.97 0.61 1.52"}, "cell's_gap_eV": {"r²SCAN": 2.26, "HSE06": 3.5, "DD-PBE0": 4.81, "HISS": 4.45, "HSE06, relaxed": 3.53}, "calculated_static_permittivity_in_the_correction": 11.0, "charges": [{"charge": "+2", "starting_structures": "28, of which 3 went to another place or bonding", "film's_change": {"furthest_move": "O by 1.42 Å", "move_over_0.5_Å": "5 O, 1 Ga and 1 Zn", "bonds_broken": "5 Ga–O", "bonds_made": "2 Ga–O and 1 Zn–O"}, "atoms_within_3.5_Å_xyz": "O 0.54 0.55 -1.43; Ga 0.31 -1.35 -1.17; O -1.52 -1.70 -0.44; Zn -1.61 -0.61 1.72; Ga 1.97 1.44 -0.54; O 2.56 -0.13 0.30; O 0.94 -2.84 -0.35; Ga -0.52 0.68 -3.06; O -0.40 2.29 2.24; O -0.84 -2.25 2.17; O -0.15 -1.37 -2.95; O -2.96 0.65 1.50; O -2.33 0.22 -2.52", "formation_energy_eV": {"r²SCAN": 5.3, "HSE06": 5.75, "DD-PBE0": 6.95, "HISS": 6.95, "HSE06, relaxed": 5.78}, "of_which_the_images'_correction_in_r²SCAN_eV": 0.47, "a_lower_form_one_hop_away": {"hop": "the vacancy moves", "barrier_in_r²SCAN_eV": 0.81, "formation_energy_eV": {"r²SCAN": 5.05, "HSE06": 5.41, "DD-PBE0": 6.55, "HISS": 6.46, "HSE06, relaxed": 5.45}}}, {"charge": "+1", "starting_structures": "5, of which 1 gave electrons to the conduction band", "trapped_electrons": {"of_the_highest_filled_level": "Ga with 3 O has 33% (and gains 0.49 e), Zn with 3 O has 14% (and gains 0.17 e)", "closest_of_those_metals": "Ga–Zn at 3.02 Å, against 3.11 in the perfect film"}, "film's_change": {"furthest_move": "O by 1.28 Å", "move_over_0.5_Å": "1 O and 1 Ga", "bonds_broken": "2 Ga–O", "bonds_made": "1 Ga–O and 1 Zn–O"}, "trapped_electrons'_Kohn–Sham_level_eV": {"r²SCAN": -1.32, "HSE06": -1.98, "DD-PBE0": -3.14, "HISS": -2.63, "HSE06, relaxed": -2.05}, "formation_energy_eV": {"r²SCAN": 5.28, "HSE06": 5.45, "DD-PBE0": 6.06, "HISS": 6.18, "HSE06, relaxed": 5.44}, "of_which_the_images'_correction_in_r²SCAN_eV": 0.11}, {"charge": "0", "starting_structures": "31", "trapped_electrons": {"of_the_highest_filled_level": "Ga with 3 O has 14% (and gains 0.58 e), Zn with 3 O has 13% (and gains 0.34 e), Ga with 3 O has 10% (and gains 0.42 e)", "closest_of_those_metals": "Ga–Zn at 2.64 Å, against 3.11 in the perfect film"}, "film's_change": {"furthest_move": "O by 0.62 Å", "move_over_0.5_Å": "1 O", "bonds_broken": "2 Ga–O", "bonds_made": "1 Zn–O"}, "atoms_within_3.5_Å_xyz": "Zn -1.00 -0.31 1.20; Ga 0.13 -1.44 -0.90; Ga 1.33 1.04 -0.25; O 1.26 1.13 -2.13; O 2.72 -0.09 0.26; O -1.69 -2.14 -0.71; O -2.57 0.83 1.09; O 0.03 -1.20 -2.76; O 1.02 -2.98 -0.41; O -1.22 -2.09 2.08; O 1.66 2.70 0.47; Ga -0.37 0.76 -3.10; O -2.23 0.22 -2.45; O -1.13 0.34 3.24", "trapped_electrons'_Kohn–Sham_level_eV": {"r²SCAN": -1.98, "HSE06": -2.8, "DD-PBE0": -3.97, "HISS": -3.49, "HSE06, relaxed": -2.78}, "formation_energy_eV": {"r²SCAN": 4.57, "HSE06": 4.4, "DD-PBE0": 4.49, "HISS": 4.75, "HSE06, relaxed": 4.39}}], "level_(+2/0)_from_the_conduction_edge_eV": {"r²SCAN": -0.36, "HSE06": -0.68, "DD-PBE0": -1.23, "HISS": -1.1, "HSE06, relaxed": -0.69}, "that_level_with_the_lower_forms_one_hop_away_eV": {"r²SCAN": -0.24, "HSE06": -0.51, "DD-PBE0": -1.03, "HISS": -0.86, "HSE06, relaxed": -0.53}, "stable_charge_at_the_conduction_edge,_before_any_hop": {"r²SCAN": "0", "HSE06": "0", "DD-PBE0": "0", "HISS": "0", "HSE06, relaxed": "0"}, "those_methods_agree_on_it": true, "levels_with_every_charge_at_the_chosen_site_eV": {"(+2/+1)": {"r²SCAN": -0.02, "HSE06": -0.3, "DD-PBE0": -0.89, "HISS": -0.78, "HSE06, relaxed": -0.34}, "(+1/0)": {"r²SCAN": -0.7, "HSE06": -1.05, "DD-PBE0": -1.57, "HISS": -1.43, "HSE06, relaxed": -1.05}}, "correlation_energy_U_there,_the_second_electron's_level_less_the_first's_eV": {"r²SCAN": -0.68, "HSE06": -0.75, "DD-PBE0": -0.68, "HISS": -0.65, "HSE06, relaxed": -0.71}, "note_on_the_runs": "A run of rough relaxations has up to four, with the time of all and the steps of the longest.", "run_times": ["rough r²SCAN relaxations of a search, in our DFT code, 25 runs (173 to 174 atoms): 52 to 5,448 s each on 4 vCPUs (AMD EPYC, Intel Xeon).", "relaxations with a learned potential, and not DFT, 2 runs (173 atoms): 4 to 5 s each on one shared H100.", "rough r²SCAN relaxations of a search, in our DFT code (174 atoms): 238 s on 8 vCPUs (AMD EPYC 9755).", "rough r²SCAN relaxations of a search, in our DFT code, 11 runs (173 to 174 atoms): 11 to 43 s each on one H100.", "r²SCAN relaxation and single point, in our DFT code, 3 runs (173 atoms): 12 to 28 s each on one H100.", "single points in HSE06, DD-PBE0, HISS, with the search for lower states, in our DFT code, 4 runs (173 to 174 atoms): 37 to 94 s each on one H100.", "HSE06 relaxation and single point, in our DFT code, 4 runs (173 to 174 atoms): 22 to 59 s each on one H100.", "the molecule O₂ in each method, in our DFT code (2 atoms): 44 s on one H200.", "r²SCAN force constants by finite differences, in our DFT code (174 atoms): 377 s on 8 vCPUs (AMD EPYC 9755).", "r²SCAN relaxation and single point, in our DFT code (174 atoms): 319 s on 8 vCPUs (Intel Xeon).", "single points in r²SCAN, HSE06, DD-PBE0, HISS, with the search for lower states, in our DFT code (174 atoms): 127 s on one H100.", "single points in HSE06, with the search for lower states, in our DFT code (174 atoms): 41 s on one H100."]}